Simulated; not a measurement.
{"formula": "Sr5Ca3Mn7FeO24", "space_group": "Cm", "property": "magnetic ground state among collinear orders", "method": {"name": "r²SCAN+U (U = 1.7 eV on Mn and 2.5 eV on Fe)", "program": "dft", "known_error": "On oxides and halides with a U in our tests, it told rightly whether a magnet has a net moment or is an antiferromagnet in 158 of 184, missed measured ordered moments by 0.3 μB on average, and gave an order to 10 of 11 that really have none. Its competing phases and elements may have used any of our builds. Put on one zero, their energies agreed within 0.13 meV per atom in nine of ten, but about one magnetic run in fifty ended in another state."}, "notes": ["The moments are spins alone, and a site's is that within a sphere whose radius is about 0.4 of its atom's shortest bond.", "A label such as Mn1 counts that element's sites, in the structure's order.", "The polarisation is averaged over about 0.1 eV.", "Moments that are too large can reverse the polarisation's sign, as they do in iron."], "caution": "Some of these results are doubtful; see the notes after them.", "values": {"magnetic_order": "ferrimagnetic", "kind_of_order_is_decided_in_this_method": true, "net_moment_μB_per_formula_unit": 7.04, "magnetisation_T": 0.19, "site_moments_μB": {"Mn1": 2.6, "Mn2": 2.52, "Mn3": -2.51, "Mn4": -2.51, "Mn5": 2.63, "Fe": 3.43}, "spin_polarisation_at_fermi_level_percent": 52, "list_of_orders": [{"order": "the ground state's order (spins opposed in all of the Mn2–Mn3 pairs at 3.72 Å, all of the Mn4–Mn5 pairs at 3.72 Å, none of the Fe–Mn1 pairs at 3.73 Å and all of the Mn2–Mn4 pairs at 3.77 Å)", "energy_meV_per_magnetic_atom": -33}, {"order": "spins opposed in none of the Mn2–Mn3 pairs at 3.72 Å, all of the Mn4–Mn5 pairs at 3.72 Å, none of the Fe–Mn1 pairs at 3.73 Å and none of the Mn2–Mn4 pairs at 3.77 Å", "energy_meV_per_magnetic_atom": -27}, {"order": "spins opposed in all of the Mn2–Mn3 pairs at 3.72 Å, half of the Mn4–Mn5 pairs at 3.72 Å, none of the Fe–Mn1 pairs at 3.73 Å and half of the Mn2–Mn4 pairs at 3.77 Å", "energy_meV_per_magnetic_atom": -24}, {"order": "parallel spins", "energy_meV_per_magnetic_atom": 0}, {"order": "spins opposed in all of the Mn2–Mn3 pairs at 3.72 Å, all of the Mn4–Mn5 pairs at 3.72 Å, all of the Fe–Mn1 pairs at 3.73 Å and all of the Mn2–Mn4 pairs at 3.77 Å", "energy_meV_per_magnetic_atom": 7.6}, {"order": "Fe opposed to Mn (spins opposed in none of the Mn2–Mn3 pairs at 3.72 Å, none of the Mn4–Mn5 pairs at 3.72 Å, all of the Fe–Mn1 pairs at 3.73 Å and none of the Mn2–Mn4 pairs at 3.77 Å)", "energy_meV_per_magnetic_atom": 34}]}, "structure": {"cell": {"a": 10.755, "b": 10.678, "c": 7.537, "beta": 90}, "sites": [["Sr", "2a", 0.0008, 0, 0], ["Sr", "2a", 0.0001, 0, 0.4998], ["Sr", "2a", 0.5, 0, 0], ["Sr", "4b", 0.2483, 0.2508, 0.0001], ["Ca", "2a", 0.4973, 0, 0.4992], ["Ca", "4b", 0.2497, 0.2497, 0.4996], ["Mn", "2a", 0.2501, 0, 0.2529], ["Mn", "2a", 0.7478, 0, 0.2531], ["Mn", "2a", 0.7477, 0, 0.7467], ["Mn", "4b", 0.4997, 0.249, 0.2531], ["Mn", "4b", 0.4996, 0.2489, 0.747], ["Fe", "2a", 0.25, 0, 0.747], ["O", "2a", 0.2675, 0, 0.0009], ["O", "2a", 0.2306, 0, 0.4985], ["O", "2a", 0.7202, 0, 0.4999], ["O", "2a", 0.7695, 0, 0], ["O", "4b", 0.124, 0.1259, 0.7649], ["O", "4b", 0.1234, 0.3756, 0.2295], ["O", "4b", 0.1235, 0.3756, 0.77], ["O", "4b", 0.1245, 0.1254, 0.2337], ["O", "4b", 0.3709, 0.3721, 0.2786], ["O", "4b", 0.3708, 0.3722, 0.7215], ["O", "4b", 0.375, 0.1247, 0.2801], ["O", "4b", 0.3756, 0.1252, 0.7194], ["O", "4b", 0.5273, 0.2461, 0.4994], ["O", "4b", 0.4802, 0.2508, 0.0001]], "relaxed_in": "r²SCAN+U (U = 1.7 eV on Mn and 2.5 eV on Fe)", "starting_structure": "a calculated one from the Materials Project"}, "ground_state": {"method": "r²SCAN+U", "program": "dft", "energy_above_hull_meV_per_atom": 43}, "notes_on_the_results": {"notes": ["By their coarse meshes of k-points, the list's energies can be several meV off.", "Spins are opposed in all of the Mn2–Mn3 pairs at 3.72 Å and in all of the Mn4–Mn5 pairs at 3.72 Å. The pairs that O bridges at over 140° are Mn–O–Mn at 3.72 to 3.82 Å (162 to 171°), all opposed; and Fe–O–Mn at 3.72 to 3.81 Å (167 to 172°), all parallel.", "This is the lowest state found from 63 collinear starts. The list's distances and energies, per Mn or Fe atom, are from rougher runs with fewer k-points, on the structure relaxed from parallel spins. With the two compared states relaxed and with the full k-points, this state lies 37 meV per Mn or Fe atom below parallel spins. The list leaves out further states, from −24 up.", "The electrons with a U may settle in several states, and this is the lowest that a search found in this cell.", "The minority spin has a gap of 1.03 eV, with the Fermi level within 0.05 eV of its lower edge.", "The crystal comes out as a metal with its U, which suits insulators: a U favours moments, and an order of charges or orbitals that would open a gap can be missed."]}}